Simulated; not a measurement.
{"formula": "GdI3·9H2O", "space_group": "Pmmn", "property": "band gap", "method": {"name": "HSE06, without phonons or spin–orbit coupling, but for the values that name the coupling", "program": "dft", "known_error": "In our tests on crystals of molecules or rare-gas atoms, HSE06's gap was 2 to 4.6 eV narrower than our G₀W₀'s and 3.8 narrower than one measured band gap, though 0.3 above one edge of absorption."}, "notes": ["The least direct gap is taken within one spin.", "That is with the moments along c, and is only an estimate, since a magnet's band edges may be other states in the two methods.", "Coordinates of k are in the reciprocal axes of the conventional cell.", "The remaining notes are on the crystal's structure and ground state.", "r²SCAN+rVV10 can choose the wrong magnetic order, or give one to a crystal that really has none."], "caution": "The crystal's structure or ground state is in some doubt; see the notes after the results.", "values": {"band_gap_eV": 5.31, "gap_type": "indirect", "valence_top_at": "zone-boundary point k = (0, 0, 0.5)", "conduction_bottom_at": "Γ", "least_direct_gap_eV": 5.34, "least_direct_gap_at": "Γ", "band_gap_with_spin_orbit_eV": 4.94}, "structure": {"origin_choice": 2, "cell": {"a": 7.796, "b": 11.461, "c": 8.771}, "sites": [["Gd", "2a", 0.25, 0.25, 0.1578], ["O", "2a", 0.25, 0.25, 0.8784], ["O", "4e", 0.25, 0.063, 0.2907], ["O", "4f", 0.0431, 0.25, 0.3659], ["O", "8g", 0.0364, 0.1195, 0.0546], ["H", "4e", 0.25, 0.0532, 0.4013], ["H", "4e", 0.25, 0.1815, 0.8124], ["H", "4e", 0.25, 0.5157, 0.2498], ["H", "8g", 0.03, 0.6822, 0.6177], ["H", "8g", 0.0357, 0.6468, 0.0291], ["H", "8g", 0.0397, 0.5768, 0.8768], ["I", "2b", 0.25, 0.75, 0.2144], ["I", "4e", 0.25, 0.5107, 0.6704]], "relaxed_in": "r²SCAN+rVV10", "starting_structure": "a measured one from the Crystallography Open Database"}, "ground_state": {"method": "r²SCAN+rVV10", "program": "dft", "energy_above_hull_meV_per_atom": 0, "band_gap_eV": 3.97, "band_gap_with_spin_orbit_eV": 3.6, "magnetic_order": "ferromagnetic", "kind_of_order_is_decided_in_this_method": false}, "notes_on_the_results": {"notes": ["Both edges belong to the majority spin.", "The gap with spin–orbit coupling is HSE06's, less the 0.37 eV that the coupling takes from the gap in r²SCAN+rVV10 on this structure.", "The remaining notes are on the crystal's structure and ground state.", "The magnetic order is undecided, since the lowest states are too close to rank with confidence. The spins lie 7.5 Å or more apart and hardly couple, so they would be paramagnetic at all but the lowest temperatures.", "The ground state's band edges weren't searched for again with spin–orbit coupling, so its gap with that may be too wide."]}, "run_times": {"this_property": ["HSE06 single point with band energies (62 atoms, 8 k-points, bands at 5 k-points, spin-polarised): 85 s on 32 vCPUs (Intel Xeon)."]}}